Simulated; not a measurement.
{"formula": "Rb3AgNp2O9", "space_group": "P-3m1", "property": "effective masses", "method": {"name": "r²SCAN without spin–orbit coupling or phonons, as the bare bands' conductivity masses, averaged over each edge's carriers at 300 K", "program": "The DFT code and BoltzTraP2 26.3.1"}, "notes": ["A carrier's mass is the harmonic mean over directions.", "The distance to the next band is the least at one k-point, among the states within 0.1 eV of the edge.", "A density-of-states mass gives the effective density of states at 300 K, and can lie under the conductivity mass where a band isn't parabolic.", "Values are capped at 50 mₑ. A heavier mass is only rough, and the interpolation's noise can make it far too light.", "In reality an actinide's 5f bands are much changed by spin–orbit coupling and by correlation, which are left out, so the figures for any edge that is made of them are only a rough guide.", "The remaining notes are on the crystal's structure and ground state.", "The ground state's two gaps alone don't show whether spin–orbit coupling has inverted the bands.", "Where empty 5f levels set the gap, that in r²SCAN can be far narrower than a hybrid functional's, and we haven't tested it against measurement.", "With spin–orbit coupling a gap in r²SCAN is usually too narrow, unless the bands are inverted, so it needn't be nearer the real one than the gap without."], "caution": "Some of these results are doubtful; see the notes after them.", "values": {"electron_mass_mₑ": "over 50", "electron_masses_by_direction_mₑ": {"in the ab plane": "over 50", "along c": "over 50"}, "electron_density_of_states_mass_mₑ": 31, "effective_density_of_conduction_states_at_300_K_per_cm3": 4.4e+21, "conduction_bottom_at": "A", "distance_to_the_next_conduction_band_eV": 0.0, "hole_mass_mₑ": 4.0, "hole_masses_by_direction_mₑ": {"in the ab plane": 5.0, "along c": 2.8}, "hole_density_of_states_mass_mₑ": 6.6, "effective_density_of_valence_states_at_300_K_per_cm3": 4.2e+20, "valence_top_at": "A", "distance_to_the_next_valence_band_eV": 0.0}, "structure": {"cell": {"a": 6.1, "c": 7.552}, "sites": [["Rb", "1a", 0, 0, 0], ["Rb", "2d", "1/3", "2/3", 0.3511], ["Ag", "1b", 0, 0, 0.5], ["Np", "2d", "1/3", "2/3", 0.84], ["O", "3e", 0.5, 0, 0], ["O", "6i", 0.183, 0.817, 0.6941]], "relaxed_in": "r²SCAN", "starting_structure": "a calculated one from the Alexandria database"}, "ground_state": {"method": "r²SCAN", "program": "dft", "energy_above_hull_meV_per_atom": 77, "magnetic_order": "none"}, "notes_on_the_results": {"notes": ["Electrons, whose edge lies at A: 190 mₑ in the ab plane and 150 along c, with a harmonic mean of 170. Their density-of-states mass, with all bands and valleys, is 31.2 mₑ. At the edge's own wavevector, the next band lies 0.05 eV higher. Among the states within 0.1 eV of the edge, that vertical distance falls to zero.", "Two bands meet at the valence top, to within 5 meV.", "The gap of these bands, 0.55 eV, is well under HSE06's with spin–orbit coupling, 1.69, so their edges may be other states than the real ones, or have other shapes."], "on_the_method": {"known_error": "We have no test on bands as narrow as its electrons' and holes', whose masses depend strongly on the functional, and whose real carriers often hop as small polarons."}}, "run_times": {"this_property": ["r²SCAN single point with band energies (15 atoms, 100 k-points, bands at 38 k-points): 45 s on 4 vCPUs (Intel Xeon).", "r²SCAN single point with band energies, 4 runs (15 atoms, 100 k-points): from 6 s (bands at 73 k-points) to 39 s (bands at 320 k-points) on 16 vCPUs, summing to 95 s.", "BoltzTraP2, band interpolation and Boltzmann transport (15 atoms, 4 bands, 279 irreducible k-points): 5 s on 4 vCPUs (AMD EPYC).", "Together these used 29 vCPU-minutes."]}}